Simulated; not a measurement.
{"formula": "Sr2PtCu3Sn4", "space_group": "P-4m2", "property": "Bader charges", "method": {"name": "r²SCAN, with Bader's analysis of the density", "program": "our DFT code", "known_error": "In our tests on over 100 crystals, our DFT code's and VASP's mean charges of an element differed by 0.01 e in the median, and by about 0.3 e at most, in perchlorates, where our DFT code's match a calculation with all the electrons."}, "notes": ["Sites are numbered by element in the order of the structure's list, and are given only where an element's atoms differ by 0.05 e or more.", "A Bader charge is not an oxidation state: in a salt it's usually smaller, and in an alloy it also counts how the atoms share the space.", "Our own script averages the atoms' charges, and gives any maximum of the density on a bond between two like atoms of a non-metal or metalloid to those atoms.", "Electrons between the atoms, as in an electride, count as an atom's unless the density has a maximum there.", "The values leave out spin–orbit coupling."], "structure": {"cell": {"a": 4.575, "c": 10.718}, "sites": [["Sr", "2g", 0, 0.5, 0.2416], ["Pt", "1a", 0, 0, 0], ["Cu", "1b", 0.5, 0.5, 0], ["Cu", "2g", 0, 0.5, 0.632], ["Sn", "1c", 0.5, 0.5, 0.5], ["Sn", "1d", 0, 0, 0.5], ["Sn", "2g", 0, 0.5, 0.8747]], "relaxed_in": "r²SCAN", "starting_structure": "a calculated one from the Alexandria database"}, "values": {"mean_charges_e": {"Sr": 1.41, "Pt": -1.24, "Cu": -0.39, "Sn": -0.1}, "charges_of_unlike_sites_e": {"Cu1": -0.24, "Cu2": -0.46, "Sn1": -0.2, "Sn2": -0.21, "Sn3": 0.0}, "mean_basin_volumes_Å3": {"Sr": 19.4, "Pt": 26.5, "Cu": 18.4, "Sn": 26.0}}, "ground_state": {"method": "r²SCAN", "program": "our DFT code", "energy_above_hull_meV_per_atom": 45, "magnetic_order": "none"}, "run_times": {"this_property": ["Our DFT code, r²SCAN single point with Bader charges (10 atoms, 384 k-points): 46 s on 4 vCPUs (AMD EPYC)."]}}